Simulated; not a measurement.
{"formula": "GaAl3P4", "space_group": "P-43m", "property": "band gap", "method": {"name": "HSE06, without phonons or spin–orbit coupling, but for the values that name the coupling", "program": "dft", "known_error": "In our tests on 150 semiconductors to which it gave 1 to 4 eV, HSE06 missed the measured gap by 0.3 eV on average, and was up to about 1 eV too narrow in ionic ones."}, "structure": {"cell": {"a": 5.474}, "sites": [["Ga", "1a", 0, 0, 0], ["Al", "3c", 0, 0.5, 0.5], ["P", "4e", 0.2502, 0.2502, 0.2502]], "relaxed_in": "r²SCAN", "starting_structure": "an ordered model of a disordered alloy, made by putting other elements into a structure from the Materials Project or the Crystallography Open Database and relaxing it with the learned potential PET-OMat"}, "values": {"band_gap_eV": 2.31, "gap_type": "direct", "valence_top_at": "Γ", "conduction_bottom_at": "Γ", "least_direct_gap_eV": 2.31, "band_gap_with_spin_orbit_eV": 2.29}, "ground_state": {"method": "r²SCAN", "program": "dft", "energy_above_hull_meV_per_atom": 3, "band_gap_eV": 1.94, "magnetic_order": "none"}, "notes_on_the_results": {"notes": ["The gap with spin–orbit coupling is HSE06's, less the 0.02 eV that the coupling takes from the gap in r²SCAN on this structure."]}, "run_times": {"this_property": ["HSE06 single point with band energies (8 atoms, 54 k-points, bands at 1 k-point): 12 s on 16 vCPUs (Intel Xeon).", "r²SCAN+SOC single point with band energies (8 atoms, 54 k-points, with a search for the band edges over many further k-points): 10 s on 16 vCPUs (AMD EPYC).", "Together these used 5.9 vCPU-minutes.", "Of these, the runs added for a study of the band edges with spin–orbit coupling (methods run: r²SCAN+SOC) used 2.7 vCPU-minutes.", "A calculation may also rest on runs that weren't added for it."]}}